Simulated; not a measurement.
{"formula": "SrHfGeO5", "space_group": "C2/c", "property": "phonon spectrum", "method": {"name": "harmonic phonons by finite displacements in r²SCAN", "program": "The DFT code for the forces and phonopy 4.13 for the interpolation, with our own scripts for the force constants and sums", "known_error": "In our tests of r²SCAN on insulators without moments, the highest optical frequency at Γ, without any longitudinal shift, was typically 1.3% from the measured one (91 crystals) and the entropy at 298 K 1.2% (62), with nine in ten within about 6 and 4%, but one soft polar mode was 30% too low."}, "notes": ["The force constants are from frozen waves at 6 distinct wavevectors, on a superlattice that is at least 11 Å across.", "The LO–TO splitting is from Born charges and ε∞ found by perturbation theory with r²SCAN.", "The sums over the modes are given whether or not the crystal survives to each temperature, and leave out anharmonicity and thermal expansion.", "An instability between the calculated wavevectors could be missed, as could a weak one to a uniform strain.", "The Debye temperature is that of a Debye spectrum with the same mean frequency, and can lie far from the usual one, which rests on the sound waves.", "The dispersion's lines are in the reciprocal axes of the conventional cell, and run from Γ up to the wave that doubles the primitive cell. A point with * is interpolated, which is least sure for the lowest branches, and can make a real mode imaginary. At ζ = 0 the longitudinal modes have their shift for that direction.", "Wavevectors q are in the reciprocal axes of the conventional cell. After ≡ comes the shortest equivalent one.", "The values leave out spin–orbit coupling.", "The remaining notes are on the crystal's structure and ground state.", "The gap in r²SCAN is typically 20 to 30% too narrow, by our tests."], "structure": {"cell": {"a": 6.971, "b": 9.315, "c": 7.512, "beta": 113.49}, "sites": [["Sr", "4e", 0, 0.3304, 0.25], ["Hf", "4a", 0, 0, 0], ["Ge", "4e", 0, 0.6827, 0.25], ["O", "4e", 0, 0.074, 0.25], ["O", "8f", 0.1006, 0.2095, 0.6143], ["O", "8f", 0.1856, 0.4344, 0.9128]], "relaxed_in": "r²SCAN", "starting_structure": "a calculated one from the Alexandria database"}, "values": {"has_imaginary_modes": false, "highest_frequency_cm-1": 872, "optical_frequencies_at_gamma_cm-1": [53, 56, 95, 106, 110, 139, 145, 147, 157, 174, 184, 194, 205, 208, 214, 218, 231, 233, 240, 260, 268, 285, 322, 327, 345, 358, 377, 395, 398, 421, 421, 426, 456, 459, 494, 554, 679, 699, 707, 716, 721, 729, 796, 824, 870], "frequencies_at_zone_boundary_cm-1": {"q = (1/2, 1/2, 0)": [37, 58, 66, 71, 89, 103, 122, 128, 135, 151, 151, 154, 161, 178, 188, 198, 201, 208, 218, 238, 248, 252, 270, 282, 296, 312, 325, 339, 370, 376, 406, 408, 419, 424, 427, 475, 491, 491, 553, 689, 709, 715, 717, 722, 796, 803, 822, 871], "q = (1/2, 1/2, 1/2)": [42, 58, 82, 87, 90, 102, 113, 124, 136, 143, 156, 157, 174, 188, 193, 202, 207, 213, 215, 234, 237, 252, 277, 289, 296, 304, 327, 329, 367, 377, 400, 402, 417, 429, 439, 442, 480, 492, 669, 685, 693, 707, 723, 733, 780, 797, 838, 860], "q = (1, 0, 0) ≡ (0, 1, 0)": [45, 47, 64, 84, 102, 106, 117, 122, 126, 132, 167, 168, 169, 182, 185, 195, 211, 225, 227, 229, 230, 263, 275, 292, 303, 311, 314, 318, 383, 388, 393, 403, 405, 441, 441, 458, 482, 500, 552, 700, 701, 712, 727, 728, 794, 799, 837, 861], "q = (0, 0, 1/2)": [51, 51, 66, 66, 93, 93, 109, 109, 143, 143, 163, 163, 182, 182, 197, 197, 212, 212, 230, 230, 240, 240, 260, 260, 308, 308, 350, 350, 368, 368, 397, 397, 417, 417, 443, 443, 481, 481, 682, 682, 696, 696, 723, 723, 802, 802, 852, 852], "q = (1, 0, 1/2) ≡ (0, 1, 1/2)": [59, 59, 90, 90, 98, 98, 126, 126, 138, 138, 152, 152, 175, 175, 191, 191, 217, 217, 232, 232, 257, 257, 282, 282, 293, 293, 339, 339, 368, 368, 396, 396, 425, 425, 438, 438, 484, 484, 670, 670, 713, 713, 719, 719, 797, 797, 845, 845]}, "dispersion_cm-1": {"(ζ, 0, 0)": {"ζ = 0": [0, 0, 0, 56, 56, 95, 106, 110, 139, 147, 149, 167, 174, 184, 196, 208, 214, 218, 219, 233, 240, 260, 262, 268, 322, 327, 334, 345, 370, 377, 395, 398, 421, 426, 456, 459, 462, 494, 554, 699, 707, 707, 716, 729, 796, 809, 824, 870], "ζ = 1/2*": [43, 59, 66, 67, 79, 112, 121, 129, 138, 140, 149, 168, 170, 183, 188, 199, 207, 214, 214, 240, 244, 251, 255, 285, 302, 307, 320, 351, 371, 387, 388, 403, 420, 421, 430, 462, 490, 501, 552, 694, 709, 713, 715, 725, 798, 801, 824, 869], "ζ = 1": [45, 47, 64, 84, 102, 106, 117, 122, 126, 132, 167, 168, 169, 182, 185, 195, 211, 225, 227, 229, 230, 263, 275, 292, 303, 311, 314, 318, 383, 388, 393, 403, 405, 441, 441, 458, 482, 500, 552, 700, 701, 712, 727, 728, 794, 799, 837, 861]}, "(0, ζ, 0)": {"ζ = 0": [0, 0, 0, 53, 56, 95, 107, 110, 139, 145, 147, 157, 174, 184, 194, 205, 208, 214, 219, 231, 238, 260, 268, 271, 285, 322, 327, 358, 368, 395, 398, 421, 421, 426, 439, 459, 489, 494, 554, 679, 707, 716, 721, 729, 792, 810, 824, 870], "ζ = 1/2*": [29, 42, 57, 67, 99, 107, 110, 120, 124, 137, 146, 156, 160, 183, 195, 198, 201, 219, 227, 230, 245, 262, 274, 283, 294, 311, 323, 340, 370, 389, 391, 406, 413, 441, 454, 454, 486, 495, 554, 685, 706, 712, 725, 727, 792, 804, 834, 866], "ζ = 1": [45, 47, 64, 84, 102, 106, 117, 122, 126, 132, 167, 168, 169, 182, 185, 195, 211, 225, 227, 229, 230, 263, 275, 292, 303, 311, 314, 318, 383, 388, 393, 403, 405, 441, 441, 458, 482, 500, 552, 700, 701, 712, 727, 728, 794, 799, 837, 861]}, "(0, 0, ζ)": {"ζ = 0": [0, 0, 0, 56, 61, 95, 106, 111, 139, 147, 147, 163, 174, 184, 198, 208, 214, 218, 226, 233, 240, 244, 260, 268, 292, 322, 327, 345, 377, 395, 396, 398, 421, 425, 426, 456, 459, 494, 653, 681, 699, 707, 716, 729, 796, 817, 824, 870], "ζ = 1/4*": [30, 41, 58, 61, 68, 98, 104, 109, 145, 146, 154, 165, 166, 188, 195, 208, 211, 218, 228, 233, 239, 240, 260, 264, 298, 317, 334, 350, 371, 387, 396, 398, 415, 422, 434, 451, 468, 491, 664, 685, 693, 705, 718, 727, 798, 808, 836, 865], "ζ = 1/2": [51, 51, 66, 66, 93, 93, 109, 109, 143, 143, 163, 163, 182, 182, 197, 197, 212, 212, 230, 230, 240, 240, 260, 260, 308, 308, 350, 350, 368, 368, 397, 397, 417, 417, 443, 443, 481, 481, 682, 682, 696, 696, 723, 723, 802, 802, 852, 852]}}, "density_of_states": {"bin_width_cm-1": 50, "percent_of_modes": [2, 9, 11, 11, 11, 7, 7, 7, 9, 6, 0, 1, 1, 3, 8, 3, 3, 2]}, "mean_frequency_cm-1": 352, "mean_frequency_by_element_cm-1": {"Sr": 131, "Hf": 160, "Ge": 304, "O": 445}, "debye_temperature_of_the_mean_frequency_K": 676, "widest_gap_cm-1": 51, "branch_groups": [{"branches": 38, "range_cm-1": [0, 501], "kinetic_energy_percent": {"O": 55, "Sr": 16, "Hf": 16, "Ge": 14}}, {"branches": 6, "range_cm-1": [552, 734], "kinetic_energy_percent": {"O": 88, "Ge": 11}}, {"branches": 4, "range_cm-1": [780, 872], "kinetic_energy_percent": {"O": 95}}], "zero_point_energy_meV_per_atom": 65.5, "vibrational_free_energy_meV_per_atom": {"50 K": 65, "100 K": 63, "200 K": 52, "298 K": 34, "600 K": -59, "1000 K": -238}, "vibrational_entropy_J_per_K_mol_atoms": {"50 K": 1.9, "100 K": 6.2, "200 K": 14.6, "298 K": 21.6, "600 K": 36.5, "1000 K": 48.6}, "isochoric_heat_capacity_J_per_K_mol_atoms": {"50 K": 3.7, "100 K": 8.9, "200 K": 15.6, "298 K": 19.1, "600 K": 23.0, "1000 K": 24.2}, "isochoric_specific_heat_at_298_K_J_per_g_K": 0.365, "mean_on_site_force_constant_N_per_m": {"Sr": 118, "Hf": 382, "Ge": 572, "O": 234}, "rms_displacement_along_one_axis_at_298_K_Å": {"Sr": 0.114, "Hf": 0.066, "Ge": 0.066, "O": 0.091}, "rms_displacement_along_one_axis_at_0_K_Å": {"Sr": 0.045, "Hf": 0.029, "Ge": 0.034, "O": 0.058}, "rms_displacement_by_axis_at_298_K_Å": {"Sr": {"a": 0.113, "b": 0.07, "c": 0.165}, "Hf": {"a": 0.067, "b": 0.067, "c": 0.062}, "Ge": {"a": 0.064, "b": 0.061, "c": 0.072}, "O": {"a": 0.095, "b": 0.082, "c": 0.096}}}, "ground_state": {"method": "r²SCAN", "program": "dft", "energy_above_hull_meV_per_atom": 0, "magnetic_order": "none"}, "notes_on_the_results": {"notes": ["The optical frequencies at Γ are without the shift of the longitudinal modes, which takes none above the highest.", "The zone's boundary is listed only where a wave doubles the cell. The softest mode there has 68% of its kinetic energy on Sr and 22% on Hf, and moves the atoms mostly along c. Sr moves furthest."]}, "run_times": {"this_property": ["r²SCAN single point, 31 runs (16 atoms, 4×4×4 k-mesh): 15 to 31 s each on 4 vCPUs (AMD EPYC), summing to 13 min.", "r²SCAN single point, 92 runs (32 atoms, 32 k-points): 12 to 22 s each on 16 vCPUs (AMD EPYC), summing to 26 min.", "r²SCAN DFPT permittivity and Born charges with their ground state (16 atoms, 45 k-points, further k-points of its own for the field's response): 21 s on 16 vCPUs (AMD EPYC).", "phonopy, phonon spectrum and thermal properties from given force constants (16 atoms): 6 s on 4 vCPUs (AMD EPYC).", "phonopy, phonon density of states from given force constants (16 atoms): 4 s on 4 vCPUs (AMD EPYC).", "phonopy, phonon dispersion from given force constants (16 atoms): 2 s on 4 vCPUs (AMD EPYC).", "Together these used 7.8 vCPU-hours."]}}